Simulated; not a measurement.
{"material": "amorphous Al₃₉Hf₃₂Zr₂₉ oxide", "family": "amorphous high-κ oxides", "design": {"base": "Hf", "second": "Zr", "second_percent": 29, "third": "Al", "third_percent": 39, "fourth": null, "fourth_percent": 0, "nitrogen": 0}, "nominal_atomic_percent": {"Al": 13.9, "Hf": 11.41, "O": 64.35, "Zr": 10.34}, "method": "One cell of this glass, which learned potentials quenched from the melt and DFT then relaxed. One cell's values scatter about the glass's. Springs kept the hot anions from pairing. So fast a quench leaves more disorder than a real glass has, and the composition may really crystallise or unmix. VASP then calculated the cells in r²SCAN+rVV10 at one k-point, without spin. A cell counts as relaxed if no force is over 0.15 eV/Å. A learned potential proposes how the ions follow a strain or a field, and directions in which it slides are pinned. That can leave one cell's modulus a fifth too high. The moduli are Voigt's averages, an upper bound. Neighbours are counted within 1.32 times the cation's usual distance to its three nearest anions, and their means are over the cations. The mean bond length averages each kind of bond's median. The formation energy is from the elements' crystals and molecules, whose runs had their own cutoff and k-meshes, with no correction. The electrons' responses are plain r²SCAN's. The spectrum is of independent electrons on a finer mesh, with the empty bands raised by HSE06's shift. Tauc's line is fitted where α is 30,000 to 200,000 per cm, and no gap is given where it ends well below the cells' lowest transitions. The index is at 633 nm, from ε∞ in a finite field, with that spectrum's dispersion.", "check_against_measurements": {"summary": "Against measurements on dense films and bulk glasses of oxides and oxynitrides, this method's mean error, and its root-mean-square error in a change, were: density 1% low and 5% (45 cases); Young's modulus 18% low and 21% (29 cases); index 1% high and 3% (34 cases); dielectric constant κ 3% low and 37% (76 cases); Tauc gap 13% low and 23% (31 cases, and 1 with no value). Over amorphous materials of all sorts, they were 1% high and 2% for 50 bond lengths, and 1% high and 13% for 53 coordination numbers. No formation energy or thermal conductivity was compared.", "properties": {"density": {"bar": "met", "least_change_taken_as_resolved": "12%"}, "Young's modulus": {"bar": "missed, with an error in a change of 21% (23% among films), against a bar of 11% and 64% for predicting no change", "least_change_taken_as_resolved": "26%"}, "refractive index": {"bar": "missed, with an error in a change of 4.1% among films, against a bar of 3.5% and 19% for predicting no change", "least_change_taken_as_resolved": "7%"}, "dielectric constant κ": {"bar": "missed, with an error in a change of 37% (45% among films), against a bar of 15% and 90% for predicting no change", "least_change_taken_as_resolved": "57%"}, "Tauc gap": {"bar": "missed, with an error in a change of 23%, against a bar of 9% and 39% for predicting no change", "least_change_taken_as_resolved": "26%"}, "mean bond length": {"bar": "missed, with an error in a change of 2.7% among films, against a bar of 2% and 22% for predicting no change", "least_change_taken_as_resolved": "4%"}, "mean coordination number": {"bar": "missed, with an error in a change of 13% (15% among films), against a bar of 10% and 69% for predicting no change", "least_change_taken_as_resolved": "17%"}}}, "atoms_in_the_cell": {"Al": 14, "Hf": 11, "O": 65, "Zr": 11}, "density_g_per_cm3": 5.974, "youngs_modulus_gpa": 152.916, "mean_coordination": 5.722, "mean_bond_length_angstrom": 2.024, "formation_energy_ev_per_atom": -3.504, "static_dielectric_constant": 15.921, "refractive_index": 1.973, "tauc_gap_ev": 5.369, "bulk_modulus_gpa": 124.696, "shear_modulus_gpa": 59.013, "electronic_dielectric_constant": 3.787, "hse06_gap_between_levels_at_gamma_ev": 5.014, "failures": [], "structure_from_the_learned_potential": {"cubic_cell_side_angstrom": 10.691, "positions_angstrom": {"Al": [[4.92, 5.069, 5.468], [0.255, 4.436, 9.734], [5.218, 6.948, 0.484], [1.084, 10.431, 8.624], [1.17, 1.666, 6.632], [9.469, 10.151, 1.587], [1.753, 2.259, 10.456], [7.281, 7.097, 2.71], [7.809, 6.155, 5.225], [2.776, 7.569, 4.507], [2.219, 4.737, 6.829], [8.753, 5.371, 7.676], [1.34, 9.49, 5.771], [6.679, 4.349, 9.773]], "Hf": [[7.038, 1.76, 0.71], [9.512, 8.58, 7.832], [9.377, 1.35, 9.443], [9.714, 1.141, 4.448], [6.119, 4.023, 2.522], [4.12, 9.765, 7.267], [9.982, 7.248, 0.4], [2.252, 1.383, 3.041], [9.842, 8.11, 3.815], [6.835, 9.49, 10.121], [4.863, 9.766, 2.539]], "O": [[6.252, 10.162, 3.863], [3.876, 8.488, 0.507], [5.846, 9.06, 6.418], [2.509, 0.545, 7.378], [8.393, 7.02, 6.859], [3.808, 6.069, 10.445], [1.984, 4.039, 9.979], [9.593, 7.13, 9.171], [8.45, 9.082, 0.573], [7.82, 2.968, 9.799], [5.486, 3.633, 4.534], [1.513, 0.516, 10.22], [3.604, 6.008, 4.713], [1.902, 6.669, 2.776], [1.048, 0.424, 5.131], [9.589, 6.3, 4.601], [6.088, 5.288, 0.593], [6.579, 1.979, 2.821], [5.051, 10.251, 9.037], [0.11, 8.911, 1.822], [3.483, 1.946, 9.779], [2.585, 2.887, 4.213], [5.403, 2.833, 0.826], [7.02, 5.559, 3.512], [2.62, 9.346, 8.98], [8.435, 4.623, 6.059], [1.904, 6.046, 7.926], [6.148, 6.161, 6.019], [4.339, 7.699, 7.924], [2.047, 3.043, 7.345], [0.378, 4.33, 2.959], [7.58, 9.051, 8.221], [4.138, 0.712, 3.69], [7.513, 0.614, 9.664], [5.703, 10.662, 0.845], [0.073, 1.204, 7.97], [10.644, 2.717, 10.439], [5.971, 7.859, 1.872], [10.555, 2.498, 5.74], [4.957, 1.228, 6.588], [7.252, 5.491, 8.587], [3.004, 8.841, 5.827], [7.941, 3.584, 1.529], [9.442, 9.252, 5.731], [10.206, 5.223, 0.446], [2.401, 2.601, 1.421], [0.722, 9.146, 7.363], [7.771, 0.946, 5.357], [7.663, 7.864, 4.286], [2.877, 10.434, 1.73], [8.943, 7.109, 2.16], [1.315, 4.976, 5.35], [3.989, 4.358, 6.763], [4.093, 4.63, 2.232], [1.293, 7.467, 0.004], [3.608, 8.446, 3.254], [10.008, 10.025, 9.301], [6.163, 7.605, 9.836], [9.081, 2.889, 3.714], [5.091, 3.804, 9.111], [9.086, 10.088, 3.334], [0.225, 1.391, 2.741], [10.14, 4.516, 8.229], [1.05, 8.291, 4.495], [9.08, 1.095, 0.947]], "Zr": [[5.795, 1.548, 4.609], [3.564, 10.556, 10.387], [6.352, 7.306, 7.779], [2.13, 8.311, 1.706], [4.006, 2.532, 7.819], [2.761, 7.237, 9.159], [9.865, 3.228, 1.771], [10.118, 4.303, 4.895], [3.895, 4.038, 0.193], [7.433, 9.61, 5.369], [2.37, 4.725, 3.439]]}}, "structure_relaxed_by_dft": {"cubic_cell_side_angstrom": 10.681, "positions_angstrom": {"Al": [[4.914, 5.06, 5.463], [0.26, 4.438, 9.72], [5.215, 6.952, 0.488], [1.072, 10.414, 8.611], [1.174, 1.657, 6.619], [9.448, 10.135, 1.58], [1.751, 2.262, 10.453], [7.274, 7.091, 2.707], [7.802, 6.155, 5.221], [2.77, 7.547, 4.498], [2.201, 4.729, 6.844], [8.75, 5.378, 7.687], [1.355, 9.481, 5.762], [6.69, 4.345, 9.791]], "Hf": [[7.04, 1.745, 0.718], [9.506, 8.571, 7.824], [9.362, 1.375, 9.427], [9.696, 1.153, 4.432], [6.127, 4.018, 2.526], [4.114, 9.75, 7.258], [9.965, 7.252, 0.388], [2.246, 1.369, 3.048], [9.832, 8.112, 3.815], [6.822, 9.491, 10.086], [4.86, 9.756, 2.538]], "O": [[6.235, 10.154, 3.882], [3.876, 8.482, 0.509], [5.823, 9.04, 6.413], [2.486, 0.511, 7.35], [8.386, 7.012, 6.849], [3.803, 6.068, 10.454], [1.987, 4.038, 9.967], [9.575, 7.095, 9.145], [8.438, 9.071, 0.561], [7.846, 2.968, 9.79], [5.485, 3.626, 4.536], [1.509, 0.525, 10.199], [3.616, 5.995, 4.688], [1.893, 6.654, 2.777], [1.053, 0.417, 5.102], [9.586, 6.3, 4.596], [6.101, 5.304, 0.606], [6.556, 1.972, 2.812], [5.041, 10.232, 9.029], [0.103, 8.912, 1.83], [3.484, 1.952, 9.774], [2.591, 2.873, 4.217], [5.439, 2.859, 0.788], [7.027, 5.554, 3.517], [2.608, 9.335, 8.981], [8.424, 4.623, 6.065], [1.876, 6.031, 7.948], [6.141, 6.151, 6.012], [4.33, 7.686, 7.931], [2.053, 3.026, 7.339], [0.385, 4.33, 2.965], [7.571, 9.045, 8.196], [4.126, 0.704, 3.691], [7.509, 0.62, 9.638], [5.709, 10.655, 0.847], [0.058, 1.195, 7.945], [10.643, 2.721, 10.432], [5.957, 7.86, 1.882], [10.56, 2.49, 5.717], [4.946, 1.229, 6.584], [7.246, 5.488, 8.594], [3.005, 8.805, 5.825], [7.936, 3.579, 1.518], [9.434, 9.229, 5.72], [10.203, 5.228, 0.441], [2.399, 2.595, 1.428], [0.726, 9.122, 7.348], [7.766, 0.945, 5.352], [7.652, 7.858, 4.281], [2.876, 10.429, 1.725], [8.935, 7.109, 2.155], [1.32, 4.976, 5.354], [3.975, 4.376, 6.767], [4.099, 4.608, 2.231], [1.28, 7.475, 0.003], [3.592, 8.444, 3.253], [10.001, 10.0, 9.289], [6.155, 7.603, 9.826], [9.058, 2.904, 3.714], [5.101, 3.82, 9.103], [9.064, 10.09, 3.326], [0.217, 1.413, 2.734], [10.133, 4.494, 8.213], [1.053, 8.292, 4.479], [9.081, 1.087, 0.938]], "Zr": [[5.787, 1.54, 4.615], [3.549, 10.551, 10.379], [6.343, 7.292, 7.773], [2.122, 8.303, 1.714], [4.022, 2.55, 7.82], [2.755, 7.232, 9.162], [9.867, 3.235, 1.774], [10.101, 4.307, 4.905], [3.894, 4.036, 0.198], [7.422, 9.598, 5.381], [2.371, 4.71, 3.437]]}}, "run_times": ["melt and quench on the learned potential PET-MAD-S 1.6 (with VASP's single points, to correct its pressure), 6 runs (98 to 101 atoms): 4,342 to 7,848 s each on 4 vCPUs (AMD EPYC, Intel Xeon).", "r²SCAN+rVV10 relaxation in VASP, 6 runs (98 to 101 atoms): 207 to 671 s each on 16 vCPUs (AMD EPYC, Intel Xeon).", "r²SCAN response to a field in VASP, 4 runs (98 to 101 atoms): 1,337 to 1,699 s each on 16 vCPUs (AMD EPYC, Intel Xeon).", "r²SCAN+rVV10 force constants in VASP, 4 runs (98 to 101 atoms): 608 to 865 s each on 16 vCPUs (AMD EPYC, Intel Xeon).", "r²SCAN+rVV10 elastic constants in VASP, 6 runs (98 to 101 atoms): 956 to 2,404 s each on 16 vCPUs (AMD EPYC).", "HSE06 levels in VASP, 4 runs (98 to 101 atoms): 151 to 313 s each on 16 vCPUs (AMD EPYC, Intel Xeon).", "r²SCAN optical spectrum in VASP, 4 runs (98 to 101 atoms): 554 to 1,059 s each on 16 vCPUs (AMD EPYC, Intel Xeon)."]}